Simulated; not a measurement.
{"formula": "Ba2CuHfSe5", "space_group": "Cmc2_1", "property": "Bader charges", "method": {"name": "r²SCAN+rVV10, with Bader's analysis of the density", "program": "our DFT code", "known_error": "In our tests on over 100 crystals, our DFT code's and VASP's mean charges of an element differed by 0.01 e in the median, and by about 0.3 e at most, in perchlorates, where our DFT code's match a calculation with all the electrons."}, "notes": ["Sites are numbered by element in the order of the structure's list, and are given only where an element's atoms differ by 0.05 e or more.", "A Bader charge is not an oxidation state: in a salt it's usually smaller, and in an alloy it also counts how the atoms share the space.", "Our own script averages the atoms' charges, and gives any maximum of the density on a bond between two like atoms of a non-metal or metalloid to those atoms.", "Electrons between the atoms, as in an electride, count as an atom's unless the density has a maximum there.", "The values leave out spin–orbit coupling."], "values": {"mean_charges_e": {"Ba": 1.43, "Cu": 0.44, "Hf": 2.11, "Se": -1.08}, "charges_of_unlike_sites_e": {"Se1": -0.81, "Se2": -1.19, "Se3": -1.16, "Se4": -1.22, "Se5": -1.02}, "mean_basin_volumes_Å3": {"Ba": 26.0, "Cu": 14.4, "Hf": 13.7, "Se": 32.5}}, "structure": {"cell": {"a": 4.067, "b": 18.42, "c": 12.963}, "sites": [["Ba", "4a", 0, 0.1212, 0], ["Ba", "4a", 0, 0.1236, 0.3668], ["Cu", "4a", 0, 0.4373, 0.2625], ["Hf", "4a", 0, 0.1962, 0.6768], ["Se", "4a", 0, 0.0483, 0.6671], ["Se", "4a", 0, 0.3005, 0.0391], ["Se", "4a", 0, 0.3047, 0.3182], ["Se", "4a", 0, 0.3385, 0.6822], ["Se", "4a", 0, 0.4989, 0.422]], "relaxed_in": "r²SCAN+rVV10", "starting_structure": "a calculated one from the Alexandria database"}, "ground_state": {"method": "r²SCAN+rVV10", "program": "our DFT code", "energy_above_hull_meV_per_atom": 60, "magnetic_order": "none"}, "run_times": {"this_property": ["Our DFT code, r²SCAN+rVV10 single point with Bader charges (18 atoms, 180 k-points): 58 s on 16 vCPUs (AMD EPYC)."]}}